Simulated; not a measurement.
{"formula": "HfZrInC", "space_group": "R3m", "property": "Bader charges", "method": {"name": "r²SCAN, with Bader's analysis of the density", "program": "our DFT code", "known_error": "In our tests on over 100 crystals, our DFT code's and VASP's mean charges of an element differed by 0.01 e in the median, and by about 0.3 e at most, in perchlorates, where our DFT code's match a calculation with all the electrons."}, "notes": ["A Bader charge is not an oxidation state: in a salt it's usually smaller, and in an alloy it also counts how the atoms share the space.", "Our own script averages the atoms' charges, and gives any maximum of the density on a bond between two like atoms of a non-metal or metalloid to those atoms.", "Electrons between the atoms, as in an electride, count as an atom's unless the density has a maximum there.", "The values leave out spin–orbit coupling."], "values": {"mean_charges_e": {"Hf": 1.65, "Zr": 1.5, "In": -0.89, "C": -2.26}, "mean_basin_volumes_Å3": {"Hf": 14.3, "Zr": 15.1, "In": 28.2, "C": 14.4}}, "structure": {"cell": {"a": 3.329, "c": 22.496}, "sites": [["Hf", "3a", 0, 0, 0], ["Zr", "3a", 0, 0, 0.2237], ["In", "3a", 0, 0, 0.4448], ["C", "3a", 0, 0, 0.6148]], "relaxed_in": "r²SCAN", "starting_structure": "a calculated one from the Alexandria database"}, "ground_state": {"method": "r²SCAN", "program": "our DFT code", "energy_above_hull_meV_per_atom": 21, "magnetic_order": "none"}, "run_times": {"this_property": ["Our DFT code, r²SCAN single point with Bader charges (4 atoms, 3,200 k-points): 62 s on 4 vCPUs (Intel Xeon)."]}}